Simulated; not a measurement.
{"formula": "MoS2", "space_group": "R3m", "property": "a dopant's or impurity's charge states, levels and formation energy", "of": {"defect": "interstitial Co"}, "series": ["Guests between the atoms in MoS2 (R3m)", "Co between the atoms in different crystals"], "results": {"r²SCAN+rVV10": {"method": {"name": "r²SCAN+rVV10 supercell at one k-point, searched from several starting structures in PBEsol, corrected for its size, and set against HSE06's band edges, with the energies of the states that are stable or nearly so from a larger supercell of 96 atoms at four k-points", "program": "VASP 6.6.1 for the supercells and the alignment of the band edges, and our DFT code for the host's permittivities, gap in HSE06 and competing phases, with our own scripts for the search, the relaxations and the size correction", "known_error": "As it's run here, against 10 measured levels of interstitials (all in Si or Ge), this method was 0.08 eV off on average, or 7% of the gap (18% at worst), where guessing mid-gap is 27% off. Any that it didn't find in the gap (2) count as at its edge. That passed our mark. The tests of the method as it's run here weren't blind: the calculation, and our rules for which values count, were refined after results on those cases had been seen, though nothing was fitted to them. Formation energies were checked only for 8 interstitial 3d metals in Si, and were 0.43 eV (16%) from measured ones on average, and mostly too low.", "formation_energies": "They are VASP's, all lowered by 0.06 eV, which is our DFT code's difference from it on single points at a charge of +1, each with its own elements. That is because VASP's PAW files here are lighter."}, "values": {"host_band_gap_in_HSE06_eV": 1.43, "stable_charges": [1, 0, -1], "transition_levels": [{"charges": "+1/0", "above_valence_band_eV": 0.78, "below_conduction_band_eV": 0.65}, {"charges": "0/-1", "above_valence_band_eV": 0.85, "below_conduction_band_eV": 0.58}], "formation_energy_with_fermi_level_at_valence_band_top_eV": {"+2": 0.49, "+1": 0.34, "0": 1.12, "-1": 1.97}, "formation_energy_with_fermi_level_in_mid_gap_eV": 1.06, "growth_for_these_energies": {"favours_the_defect": "most", "chemical_potentials_from_elements_at_0_K_eV": {"Co": 0.0}, "in_equilibrium_with": ["elemental Co"]}, "unpaired_electrons": {"+1": 2, "0": 1, "-1": 0}, "capture_of_a_carrier": {"check_of_the_relaxation_energy": {"method": "r²SCAN+rVV10 in VASP, on its own structures, corrected for each cell's size", "in_the_first_supercell_at_one_k_point_eV": 0.44, "in_96_atoms_with_four_k_points_eV": 0.42}, "charge_before": 0, "captures": "hole", "zero_phonon_line_eV": 0.78, "relaxation_energy_eV": 0.44, "mean_phonon_energy_meV": null, "huang_rhys_factor": null, "classical_barrier_to_nonradiative_capture_eV": null, "emission_peak_if_radiative_eV": null, "emission_width_at_300_K_eV": null}}, "bader_charges": {"method": "Bader's partition of r²SCAN+rVV10's density in our DFT code, on VASP's structures and spins, in units of e. They are usually much smaller than formal charges.", "by_the_cell's_charge": {"+1": {"guest": 0.76, "nearest_neighbours": [{"element": "S", "count": 6, "mean_charge": -0.73, "in_the_perfect_crystal": -0.66}]}, "0": {"guest": 0.54, "nearest_neighbours": [{"element": "S", "count": 4, "mean_charge": -0.73, "in_the_perfect_crystal": -0.66}]}, "−1": {"guest": 0.43, "nearest_neighbours": [{"element": "Mo", "count": 1, "mean_charge": 1.23, "in_the_perfect_crystal": 1.33}, {"element": "S", "count": 4, "mean_charge": -0.73, "in_the_perfect_crystal": -0.66}]}}}, "second_code": {"method": "Our DFT code repeated the stable states in r²SCAN+rVV10 as single points on VASP's structures and spins, with its own PAW files and its own energies of the elements. It then searched each for a lower electronic state, with the spin free and the atoms held. The structures, the band edges, any change in a larger supercell and any hydrogen-like estimate are taken from the first calculation, so those aren't checked.", "levels_above_valence_band": {"(+1/0)": {"VASP_eV": 0.78, "dft_eV": 0.82, "difference_as_percent_of_the_gap": 3.2}, "(0/−1)": {"VASP_eV": 0.85, "dft_eV": 0.86, "difference_as_percent_of_the_gap": 0.5}}, "formation_energy_from_the_elements_in_mid_gap": {"VASP_eV": 1.11, "dft_eV": 1.06, "difference_as_percent": -4.9}, "search_by_charge": {"+1": "It found no state more than 0.05 eV lower.", "0": "It found no state more than 0.05 eV lower.", "−1": "It found no state more than 0.05 eV lower."}}, "g0w0": {"method": "Our DFT code ran G₀W₀ from r²SCAN, without spin–orbit coupling, on the host's own cell, with a k-mesh of 9×9×4, and on the defect's closed shells, with the supercell's 48 sites and one k-point. A closed shell's quasiparticle gives the level with the atoms held, and our own code corrects that for the cell's size, taking its charge as a point. It also adds the change that treating the layers as dielectric slabs makes to r²SCAN+rVV10's level in that cell. VASP's energy of the relaxation that follows is added where an electron leaves, and subtracted where one arrives. A level that takes several electrons at once is the mean of its steps. These levels weren't converged in the cell's size or checked against measurements, and a d or f level can depend strongly on the functional from which G₀W₀ starts.", "host's_gap_eV": 1.37, "levels": {"(0/−1)": {"r²SCAN+rVV10's_level_as_percent_of_HSE06's_gap": 60, "G₀W₀'s_level_above_its_valence_band_eV": 0.84, "as_percent_of_its_gap": 61, "steps": [{"from_charge": -1, "to_charge": 0, "G₀W₀'s_level_with_the_atoms_held_eV": 0.74, "r²SCAN+rVV10's_relaxation_energy_eV": 0.1}]}}}}, "HSE06": {"method": {"name": "HSE06 supercell at one k-point, with the atoms relaxed from where r²SCAN+rVV10 left them after a search in PBEsol, and corrected for its size, with r²SCAN+rVV10's changes of energy in a larger supercell of 96 atoms at four k-points", "program": "Our DFT code, after the semilocal runs in VASP 6.6.1, with our own scripts for the search, the relaxations and the size correction", "known_error": "As it's run here, against 9 measured levels of interstitials (all in Si or Ge), this method was 0.13 eV off on average, or 12% of the gap (28% at worst), where guessing mid-gap is 26% off. Any that it didn't find in the gap (2) count as at its edge. That missed our pass mark, since it lacked over a fifth of the levels. It gave no value for 1 more. The tests of the method as it's run here weren't blind: the calculation, and our rules for which values count, were refined after results on those cases had been seen, though nothing was fitted to them."}, "values": {"host_band_gap_eV": 1.3, "stable_charges": [1, 0], "transition_levels": [{"charges": "+1/0", "above_valence_band_eV": 1.26, "below_conduction_band_eV": 0.04}]}}, "DD-RSH-CAM": {"method": {"name": "DD-RSH-CAM supercell at one k-point, with the atoms relaxed from where r²SCAN+rVV10 left them after a search in PBEsol, and also from where the other hybrid did, and corrected for its size, with r²SCAN+rVV10's changes of energy in a larger supercell of 96 atoms at four k-points", "program": "Our DFT code, after the semilocal runs in VASP 6.6.1, with our own scripts for the search, the relaxations and the size correction", "known_error": "As it's run here, against 9 measured levels of interstitials (all in Si or Ge), this method was 0.23 eV off on average, or 20% of the gap (54% at worst), and mostly too high, where guessing mid-gap is 26% off. Any that it didn't find in the gap (2) count as at its edge. That missed our pass mark, since it lacked over a fifth of the levels. It gave no value for 1 more. The tests of the method as it's run here weren't blind: the calculation, and our rules for which values count, were refined after results on those cases had been seen, though nothing was fitted to them."}, "values": {"host_band_gap_eV": 1.32, "stable_charges": [2, 1, 0], "further_charges_may_be_stable": true, "transition_levels": [{"charges": "+2/+1", "above_valence_band_eV": 0.83, "below_conduction_band_eV": 0.49}, {"charges": "+1/0", "above_valence_band_eV": null, "below_conduction_band_eV": null}], "capture_of_a_carrier": {"check_of_the_relaxation_energy": {"method": "r²SCAN+rVV10 in VASP, on its own structures, corrected for each cell's size", "in_the_first_supercell_at_one_k_point_eV": 0.04, "in_96_atoms_with_four_k_points_eV": 0.02}, "charge_before": 1, "captures": "hole", "zero_phonon_line_eV": 0.83, "relaxation_energy_eV": 0.06, "mean_phonon_energy_meV": null, "huang_rhys_factor": null, "classical_barrier_to_nonradiative_capture_eV": null, "emission_peak_if_radiative_eV": 0.78, "emission_width_at_300_K_eV": 0.13}}}}, "agreement": "The functionals r²SCAN+rVV10, HSE06 and DD-RSH-CAM agree that this defect can turn positive (a donor level), but not on whether it can also turn negative (an acceptor level): in r²SCAN+rVV10 it is stable at a charge of +1, 0 and −1; in HSE06 at +1 and 0; in DD-RSH-CAM at +2, +1 and 0. A level counts here however deep it is, and needn't dope the crystal. Further charges may be stable in DD-RSH-CAM. The one level that can be compared is (+1/0): r²SCAN+rVV10 and HSE06 put it 55% and 97% of the way up their gaps, and differ by 42% of the gap. Levels that aren't settled in DD-RSH-CAM are left out of this comparison, and may differ more. These results aren't independent: the hybrids start from r²SCAN+rVV10's structures and spins, or from each other's, and try no other charge, and r²SCAN+rVV10 takes HSE06's band edges.", "formation_energy_from_the_elements_in_mid_gap": {"about": "The guest comes from its element at 0 K, and any atom that it replaces returns to its own, so no compound limits their chemical potentials. The Fermi level is in the middle of HSE06's gap, and each method has its own lowest charge there. The elements have r²SCAN's structures and magnetic orders in each method, but for weak moments and moves worth under 0.05 eV, and any change that r²SCAN found in a larger supercell is added in each. Unless it's noted otherwise, the r²SCAN and rev-vdW-DF2 values are VASP's, shifted by our DFT code's difference from it on single points in r²SCAN. The HSE06 value comes from the same code and supercells as its levels, with no dispersion forces. The rev-vdW-DF2 value comes from single points in VASP on r²SCAN's structures and spins, at each charge within 0.5 eV of the lowest in r²SCAN. HSE06's and rev-vdW-DF2's formation energies haven't been checked against measurements. The charge in mid-gap is +1 in r²SCAN+rVV10, +1 in HSE06, −1 in rev-vdW-DF2. HSE06's value rests on elemental Co, and a hybrid is poorly suited to a magnetic metal.", "r²SCAN+rVV10": {"program": "VASP, shifted towards our DFT code", "charge": 1, "energy_eV": 1.06}, "HSE06": {"program": "our DFT code", "charge": 1, "energy_eV": 0.56, "by_charge_with_fermi_level_at_valence_band_top_eV": {"+1": -0.09, "0": 1.17}}, "rev-vdW-DF2": {"program": "VASP, shifted towards our DFT code", "charge": -1, "energy_eV": 1.05}, "agreement": {"on_the_sign": "they agree", "spread_eV": 0.5, "spread_as_percent_of_the_mean_size": 56}}, "explaining_quantities": {"about": "These are for the first supercell, and the charges that came out stable, except those whose energy is only an estimate. Each functional relaxes from the last one's structure, and stops once it's predicted to gain under 8 meV more (16 in r²SCAN, after its first step), so distances may be a few hundredths of an Å off its own minimum, or still the last one's. One k-point can split bonds that should be equal, by as much as 6% for a soft centre in a narrow gap, and so a splitting of that size doesn't show a real distortion. A guest's move off its site may be false too. Orbitals are Kohn–Sham ones at the supercell's one k-point, which misses the band edges, and count from that functional's own valence-band top with no correction for the cell's charge, so they aren't transition levels. The nearest atoms needn't all be bonded.", "host_band_edges_on_r²SCAN+rVV10's_structure_with_the_mean_potentials_aligned": {"r²SCAN+rVV10": {"valence_band_top_eV": 0.0, "conduction_band_bottom_eV": 1.03}, "HSE06": {"valence_band_top_eV": -0.29, "conduction_band_bottom_eV": 1.14}}, "host_static_permittivity_in_r²SCAN_principal_values": [5.9, 14.9, 14.9], "r²SCAN+rVV10": {"moments_and_shares": "within VASP's atomic spheres", "by_charge": {"+1": {"nearest_atoms_Å": {"S": [2.27, 2.28, 2.29, 2.49, 2.51, 2.52], "Mo": [2.82]}, "largest_move_of_a_host_atom_Å": 0.07, "the_cell's_moment_μB": 2, "moment_on_the_guest_μB": 1.7, "highest_filled_orbital": {"eV": -0.13, "percent_on_the_guest": 59}, "lowest_empty_orbital": {"eV": 0.96, "percent_on_the_guest": 5}}, "0": {"nearest_atoms_Å": {"S": [2.09, 2.11, 2.11, 2.12]}, "largest_move_of_a_host_atom_Å": 0.04, "the_cell's_moment_μB": 1, "moment_on_the_guest_μB": 0.85, "highest_filled_orbital": {"eV": 0.06, "percent_on_the_guest": 60}, "lowest_empty_orbital": {"eV": 0.61, "percent_on_the_guest": 36}}, "-1": {"no_atom_moved_in_this_functional": true, "nearest_atoms_Å": {"S": [2.08, 2.09, 2.1, 2.1], "Mo": [2.53]}, "largest_move_of_a_host_atom_Å": 0.1, "the_cell's_moment_μB": 0, "highest_filled_orbital": {"eV": 0.23, "percent_on_the_guest": 38}, "lowest_empty_orbital": {"eV": 1.16, "percent_on_the_guest": 3}}}}, "HSE06": {"moments_and_shares": "Hirshfeld's and Voronoi's, in our DFT code", "by_charge": {"+1": {"nearest_atoms_Å": {"S": [2.3, 2.31, 2.32, 2.51, 2.53, 2.54], "Mo": [2.84]}, "largest_move_of_a_host_atom_Å": 0.07, "the_cell's_moment_μB": 2, "moment_on_the_guest_μB": 1.77, "highest_filled_orbital": {"eV": -0.33, "percent_on_the_guest": 40}, "lowest_empty_orbital": {"eV": 1.45, "percent_on_the_guest": 3}}, "0": {"nearest_atoms_Å": {"S": [2.15, 2.17, 2.17, 2.27], "Mo": [2.62]}, "largest_move_of_a_host_atom_Å": 0.12, "the_cell's_moment_μB": 1, "moment_on_the_guest_μB": 1.6, "highest_filled_orbital": {"eV": 0.73, "percent_on_the_guest": 15}, "lowest_empty_orbital": {"eV": 1.5, "percent_on_the_guest": 5}}}}, "DD-RSH-CAM": {"moments_and_shares": "Hirshfeld's and Voronoi's, in our DFT code", "by_charge": {"+2": {"nearest_atoms_Å": {"S": [2.39, 2.39, 2.39, 2.49, 2.49, 2.5]}, "largest_move_of_a_host_atom_Å": 0.06, "the_cell's_moment_μB": 3, "moment_on_the_guest_μB": 2.68, "highest_filled_orbital": {"eV": -0.62, "percent_on_the_guest": 0}, "lowest_empty_orbital": {"eV": 1.34, "percent_on_the_guest": 7}}, "+1": {"nearest_atoms_Å": {"S": [2.35, 2.35, 2.36, 2.52, 2.53, 2.53], "Mo": [2.9]}, "largest_move_of_a_host_atom_Å": 0.07, "the_cell's_moment_μB": 2, "moment_on_the_guest_μB": 1.91, "highest_filled_orbital": {"eV": -0.34, "percent_on_the_guest": 42}, "lowest_empty_orbital": {"eV": 1.47, "percent_on_the_guest": 3}}}}}, "structure": {"host": {"relaxed_in": "r²SCAN+rVV10", "relaxed_by": "our DFT code", "cell": {"a": 3.175, "c": 18.585}, "sites": [["Mo", "3a", 0, 0, 0], ["S", "3a", 0, 0, 0.2497], ["S", "3a", 0, 0, 0.417]], "starting_structure": "a measured one from the Crystallography Open Database"}, "defect_in_r²SCAN+rVV10": {"supercell_vectors_Å": [[6.351, -3.667, -6.195], [0.0, 7.333, -6.195], [6.351, 3.667, 6.195]], "the_16_nearest_atoms_from_the_guest_by_charge_Å": {"+1": [["S", 1.64, -0.93, 1.27], ["S", -1.64, -0.93, 1.27], ["S", 0.0, 1.91, 1.27], ["S", 0.0, -1.76, -1.77], ["S", 1.54, 0.91, -1.77], ["S", -1.55, 0.91, -1.77], ["Mo", 0.0, 0.02, 2.82], ["Mo", 1.59, -0.9, -3.35], ["Mo", -1.59, -0.9, -3.35], ["Mo", 0.0, 1.86, -3.35], ["S", 0.0, -3.65, 1.29], ["S", 3.18, 1.86, 1.29], ["S", -3.18, 1.86, 1.29], ["S", 3.17, -1.81, -1.78], ["S", -3.18, -1.81, -1.78], ["S", 0.0, 3.69, -1.78]], "0": [["S", 0.0, 0.01, 2.09], ["S", 1.61, -0.92, -1.01], ["S", -1.62, -0.92, -1.01], ["S", 0.0, 1.87, -1.0], ["Mo", 0.0, 0.01, -2.62], ["S", 1.58, -2.74, 2.06], ["S", -1.59, -2.74, 2.06], ["S", 3.17, 0.01, 2.05], ["S", -3.17, 0.01, 2.05], ["S", 1.59, 2.76, 2.06], ["S", -1.59, 2.76, 2.06], ["S", 0.0, -3.66, -1.04], ["S", 3.18, 1.84, -1.03], ["S", -3.18, 1.84, -1.03], ["Mo", 0.0, -1.84, 3.62], ["Mo", 1.6, 0.94, 3.62]], "-1": [["S", 0.0, 0.0, 2.08], ["S", 1.63, -0.93, -0.92], ["S", -1.64, -0.93, -0.92], ["S", 0.0, 1.89, -0.92], ["Mo", 0.0, 0.01, -2.53], ["S", 3.17, 0.01, 2.08], ["S", 1.58, -2.75, 2.08], ["S", 0.0, -3.66, -1.0], ["S", -1.59, -2.75, 2.08], ["S", -3.17, 0.01, 2.08], ["S", 1.59, 2.75, 2.09], ["S", -1.6, 2.75, 2.09], ["S", 3.18, 1.85, -0.99], ["S", -3.19, 1.85, -0.99], ["Mo", 1.58, -2.75, -2.56], ["Mo", 3.18, 0.02, -2.56]]}}}, "notes": {"on all the methods": ["Charges from +3 to −1 were calculated, in a supercell of 48 atoms whose images lie 9.6 Å apart. There, at one mean-value k-point, away from Γ, VASP relaxed 92 defect structures with PBEsol, and then, with r²SCAN+rVV10, the best at each charge that the defect held. A relaxation stops, often at its first step in the second functional, once it is predicted to gain under 4 meV more in the first or 8 meV in the second (16 after its first step), and that gain is counted. One that runs out of steps may have up to 50 meV left. The size correction (after Kumagai and Oba) uses a static permittivity of 5.9 to 14.9 by axis. That correction takes the crystal as uniform, and served for the search's comparisons of sites, structures and spins in PBEsol and r²SCAN+rVV10, and for relaxation energies. For the formation energies and levels it was then replaced, in each functional and supercell, by a like correction for a Gaussian charge in a stack of dielectric slabs, one for each layer, with 0.7 Å of vacuum between them and the same overall permittivities. That includes a dipole across the nearest gap between layers, whose size was matched to the far atoms' potentials. None of the tests against measurements used the slabs. Of the structures in PBEsol, 48 began from random places, at charges of +2, +1, 0 and −1. Where PBEsol left other forms near the best there, the lowest few were relaxed in r²SCAN+rVV10 too. Last, six in PBEsol began from the best structure of a nearby charge. That stage found no clearly lower state that is counted.", "Only its likeliest places and some random ones were calculated, so a lower one may have been missed.", "A guest that takes a host atom's site, and leaves that atom between the others, can count as this defect too, but the search often misses such forms. The values aren't compared with those of the two as separate defects, which may cost less.", "Only the nearest neighbours are listed, so longer bonds may be left out.", "Every value leaves out spin–orbit coupling, which in r²SCAN+rVV10 narrows the host's gap by 0.03 eV (3%).", "The host was relaxed with its symmetry kept. On a coarser k-mesh that both codes took, VASP's gap with the supercell's PAW files differs from our DFT code's in HSE06 by +0.014 eV (+1.0%), and in DD-RSH-CAM by +0.005 eV (+0.4%).", "DD-RSH-CAM's share of exact exchange comes from the electronic permittivity in r²SCAN, and wasn't made self-consistent. Fitted to the screening in the random-phase approximation on r²SCAN's bands, its inverse range is 1.39 Å⁻¹.", "The search can still miss a lower structure. In 91 settled defects of a random sample, twelve further random starting structures at each charge that they held lowered the least energy at some Fermi level by over 0.1 eV in 11, in r²SCAN's first supercell. The median of those falls was 0.4 eV (17% of the gap), and the largest 1.9 eV. Counting unstable charges too, 27 of 424 states fell by over 0.1 eV. This record's values include no such further random structures.", "To scale any error here, 0.1 eV is 7% of this crystal's gap in HSE06. The tests and other runs of ours that the methods' notes cite mostly used earlier builds of the programs."], "on r²SCAN+rVV10": ["Aligned by the mean electrostatic potential, HSE06's valence-band top lies 0.29 eV below r²SCAN+rVV10's, and its conduction-band bottom 0.11 eV above r²SCAN+rVV10's, whose gap is 1.03 eV with the supercell's settings. Unless it is said below, a deep level stays put while those edges move, so its depth changes by that edge's shift.", "With r²SCAN+rVV10, VASP also relaxed the states that are stable or nearly so in a larger supercell, of 96 atoms whose images lie 12.7 Å apart, and corrected them likewise. That changed their energies by −0.02 eV at +2, +0.02 eV at +1, 0.00 eV at 0 and 0.00 eV at −1. In that cell they and the perfect crystal were last relaxed with four k-points in place of one, which by itself changed their energies by up to 0.01 eV. The results include those changes, while the structures and the relaxation that follows a capture are the first cell's. Any other charge takes the change of the nearest one that was repeated. Counting from the valence-band top, the first cell alone gave (+1/0) at 0.79 eV; (0/−1) at 0.85 eV.", "At a charge of +1, with two unpaired electrons and 84% of the atoms' spin on one Co, it has 6 S at 2.27 to 2.52 Å. At a charge of 0, with one unpaired electron and 61% of the atoms' spin on one Co, it has 4 S at 2.09 to 2.12 Å. At a charge of −1, it has 4 S at 2.09 Å and 1 Mo at 2.53 Å.", "At a charge of 0 the defect can capture a hole from the valence-band top, which frees 0.78 eV. The atoms then rearrange, by 15.0 amu^½ Å in mass-weighted distance, and give 0.44 eV to phonons, so the emission peaks at 0.34 eV. An atom moves by 1.5 Å or more, even to the nearest copy of the final structure. Any error in HSE06's gap passes into these energies. One pair of parabolas doesn't describe so long a move, so the phonons' energy, the Huang–Rhys factor and the barrier can't be trusted. This isn't the light of a transition within Co's own d or f shells, which wasn't calculated. By these energies so much of what the capture frees goes to phonons that it would hardly give light, so its peak and width are only for information. In our tests of an earlier version of this method in GaN, emission peaks were 0.15 to 0.9 eV too low, or 4 to 26% of its gap.", "Each layer's mean position in its plane was held, since in a supercell one defect can make whole layers slide, as it couldn't in a large crystal. Where Co has a partly filled d or f shell, its levels are less sure, since r²SCAN misplaces such a shell.", "No formation energy is given at a charge of +3, where the spin that lay lowest in PBEsol had some of its charge in a band, so that the one that was kept may be an excited state.", "The charge 0 is stable by only 0.04 eV, which is within this method's error, so it may not be stable at all.", "The chemical potentials rest on energies at 0 K in r²SCAN+rVV10, by our DFT code, of the elements, the host and any competing phases, each relaxed within its symmetry and searched for lower magnetic states in small cells. Those phases were picked from lists of known and predicted crystals by earlier calculations and learned potentials' estimates, so one may have been missed. Unmeasured cells that seem to be only the host with a little of the guest weren't counted."], "on HSE06": ["Our DFT code then relaxed the perfect cell and six of the defect's structures in HSE06, on the same lattice but without dispersion forces. The perfect cell's atoms moved by up to 0.02 Å, which gained 0.12 eV, and the defect's structures were given the same moves beforehand. The valence-band top and the gap of 1.30 eV are HSE06's by our DFT code for the crystal's own cell, whose atoms were relaxed likewise, but on a k-mesh and with its symmetry kept. That narrowed the gap by 0.13 eV.", "At each structure's end our DFT code searched for a lower electronic state, with the net spin free. The atoms were held in that search, so it can miss a state that is lower only once they have moved. At a charge of +3 it found a state 1.22 eV lower, with a net moment of 2.0 μB, which isn't counted, since a carrier is in a band or a wide orbital there, which gains too much by exchange with itself in so small a cell.", "With r²SCAN+rVV10, VASP also relaxed the states that are stable or nearly so in a larger supercell, of 96 atoms whose images lie 12.7 Å apart, and corrected them likewise. That changed their energies by −0.02 eV at +2, +0.02 eV at +1, 0.00 eV at 0 and 0.00 eV at −1. In that cell they and the perfect crystal were last relaxed with four k-points in place of one, which by itself changed their energies by up to 0.01 eV. HSE06 wasn't run in that cell, and its energies at those charges are given the same changes. Any other charge takes the change of the nearest one that was repeated.", "As the Fermi level rises through the gap, the defect's charge goes from +1 to 0. (+1/0) lies 1.26 eV above the valence-band top and 0.04 eV below the conduction-band bottom. No negative state was found to be stable in the gap (though the crossing (0/−1) lies only 0.06 eV inside the conduction band).", "Counting from the valence-band top, the study from r²SCAN+rVV10's energies, in HSE06's gap of 1.43 eV on r²SCAN's structure, has (+1/0) at 0.78 eV; (0/−1) at 0.85 eV.", "At a charge of +1, with two unpaired electrons and 86% of the atoms' spin on one Co, it has 6 S at 2.30 to 2.54 Å. At a charge of 0, with one unpaired electron and 69% of the atoms' spin on one Co, it has 4 S at 2.15 to 2.27 Å.", "The defect's own relaxation in HSE06 gained 0.02 eV at +3, 0.04 eV at +2, 0.03 eV at +1, 0.13 eV at 0 and 0.01 eV at −1.", "Each layer's mean position in its plane was held, since in a supercell one defect can make whole layers slide, as it couldn't in a large crystal. Where Co has a partly filled d or f shell, its levels are less sure, since its starting structures and spins come from semilocal functionals, and a hybrid too can misplace such a shell."], "on DD-RSH-CAM": ["Our DFT code then relaxed the perfect cell and seven of the defect's structures in DD-RSH-CAM, on the same lattice but without dispersion forces. The perfect cell's atoms moved by up to 0.02 Å, which gained 0.13 eV, and the defect's structures were given the same moves beforehand. The valence-band top and the gap of 1.32 eV are DD-RSH-CAM's by our DFT code for the crystal's own cell, whose atoms were relaxed likewise, but on a k-mesh and with its symmetry kept. That narrowed the gap by 0.13 eV. DD-RSH-CAM's share of exact exchange falls from 100% at short range to 8% at long range, which is the inverse of the crystal's electronic permittivity, and is half way between at 0.3 Å. Where a band edge is made of d levels whose shell isn't full, DD-RSH-CAM's gap can be far too wide: by 1 to 3 eV in the monoxides from MnO to NiO (Liu et al., 2020, J. Phys.: Condens. Matter 32, 015502). In our tests it is 0.7 eV too wide in TiO₂, whose shell is empty, and in LiCoO₂, whose cobalt has no moment, it is 6.5 eV where HSE06 gives 4.2.", "At each structure's end our DFT code searched for a lower electronic state, with the net spin free. The atoms were held in that search, so it can miss a state that is lower only once they have moved. At a charge of +3 it found a state 2.62 eV lower, with a net moment of 2.0 μB, which isn't counted, since a carrier is in a band or a wide orbital there, which gains too much by exchange with itself in so small a cell. At a charge of +1 it found a state 0.04 eV lower, with a net moment of 4.0 μB, which isn't counted, since a carrier is in a band or a wide orbital there, which gains too much by exchange with itself in so small a cell. At a charge of −1 the state that counts is that search's, with opposed moments and no net spin, and lies 1.68 eV below the state with no net spin from which the search began, which is part of its gain on relaxing.", "At a charge of −1 the defect was also relaxed from the structure and spin that it has in HSE06, which gave no clearly lower state that it holds tightly.", "With r²SCAN+rVV10, VASP also relaxed the states that are stable or nearly so in a larger supercell, of 96 atoms whose images lie 12.7 Å apart, and corrected them likewise. That changed their energies by −0.02 eV at +2, +0.02 eV at +1, 0.00 eV at 0 and 0.00 eV at −1. In that cell they and the perfect crystal were last relaxed with four k-points in place of one, which by itself changed their energies by up to 0.01 eV. DD-RSH-CAM wasn't run in that cell, and its energies at those charges are given the same changes. Any other charge takes the change of the nearest one that was repeated.", "As the Fermi level rises through the gap, the defect's charge goes from +2 to +1, then 0. (+2/+1) lies 0.83 eV above the valence-band top and 0.49 eV below the conduction-band bottom. (+1/0) isn't settled: at a charge of 0, a further electron may well be held like the one before it, but this method can't show by how much. It isn't known whether the defect can turn negative.", "Counting from the valence-band top, the study from r²SCAN+rVV10's energies, in HSE06's gap of 1.4 eV, has (+1/0) at 0.78 eV; (0/−1) at 0.85 eV. That puts (+1/0) 0.65 eV and (0/−1) 0.58 eV below HSE06's conduction-band bottom.", "At a charge of +2, with three unpaired electrons and 88% of the atoms' spin on one Co, it has 6 S at 2.39 to 2.50 Å. At a charge of +1, with two unpaired electrons and 89% of the atoms' spin on one Co, it has 6 S at 2.35 to 2.53 Å.", "At a charge of −1 it can rearrange, but the best such structure that was found misses being stable by 0.19 eV where it comes nearest: it has 4 S at 2.20 to 2.26 Å.", "The defect's own relaxation in DD-RSH-CAM gained 0.04 eV at +3, 0.13 eV at +2, 0.09 eV at +1, 0.43 eV at 0 and 1.69 eV at −1.", "At a charge of +1 the defect can capture a hole from the valence-band top, which frees 0.83 eV. The atoms then move, by 0.8 amu^½ Å in mass-weighted distance, and give 0.06 eV to phonons, so the emission peaks at 0.78 eV. They relax too little within the cell for the phonons' energy to be told from noise, but by a classical estimate the band is 0.13 eV wide at half its height at 300 K. As it came, that energy is 28 meV, for a Huang–Rhys factor of 2.0, which is only for information. The two states' parabolas cross 2.7 eV up, which is the classical barrier to capture without light. Any error in DD-RSH-CAM's gap passes into these energies. This isn't the light of a transition within Co's own d or f shells, which wasn't calculated. With so little relaxation the barrier can't be told from noise either. This hybrid's light, as it's calculated here, wasn't checked against measurement.", "Each layer's mean position in its plane was held, since in a supercell one defect can make whole layers slide, as it couldn't in a large crystal. Where Co has a partly filled d or f shell, its levels are less sure, since its starting structures and spins come from semilocal functionals, and a hybrid too can misplace such a shell.", "These further numbers aren't settled. By DD-RSH-CAM's own states, at +3, +2, +1, 0 and −1, (+1/0) lies 0.11 eV inside the conduction band. The energy of so spread an electron depends on the cell. At its one k-point, the perfect crystal's lowest empty level lies 0.22 eV above the conduction-band bottom, and the electron gains up to 0.17 eV by exchange with itself."]}, "run_times": ["HSE06 single point, with a search for lower states, in our DFT code (48 atoms): 719 s on 8 vCPUs (Intel Xeon).", "HSE06 relaxation, with a search for lower states, in our DFT code, 7 runs (48 to 49 atoms): 346 to 1,644 s each on 8 vCPUs (AMD EPYC, Intel Xeon).", "HSE06 band edges of the host in our DFT code, 2 runs (3 atoms): 21 to 24 s each on 16 vCPUs (Intel Xeon).", "HSE06 relaxation of the host's own cell in our DFT code (3 atoms): 12 s on 8 vCPUs (AMD EPYC).", "DD-RSH-CAM single point, with a search for lower states, in our DFT code, 2 runs (48 to 49 atoms): 1,136 to 2,020 s each on 8 vCPUs (Intel Xeon).", "DD-RSH-CAM relaxation, with a search for lower states, in our DFT code, 8 runs (48 to 49 atoms): 122 to 4,990 s each on 8 vCPUs (AMD EPYC, Intel Xeon).", "DD-RSH-CAM band edges of the host in our DFT code, 2 runs (3 atoms): 17 to 25 s each on 16 vCPUs (AMD EPYC, Intel Xeon).", "DD-RSH-CAM relaxation of the host's own cell in our DFT code (3 atoms): 15 s on 8 vCPUs (Intel Xeon).", "HSE06 single point of a reference in our DFT code (2 atoms): 239 s on 8 vCPUs (AMD EPYC).", "r²SCAN+rVV10 single point, with a search for lower states, in our DFT code, 4 runs (48 to 49 atoms): 51 to 120 s each on 8 vCPUs (AMD EPYC).", "r²SCAN+rVV10 single point of a reference in our DFT code (2 atoms): 22 s on 8 vCPUs (AMD EPYC).", "G₀W₀ of the host in our DFT code (3 atoms): 39 s on 16 vCPUs (Intel Xeon).", "G₀W₀ of a doped supercell in our DFT code (49 atoms): 85 s on 16 vCPUs (Intel Xeon)."]}